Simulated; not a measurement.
{"formula": "YbCN2", "space_group": "Pnma", "property": "effective masses", "method": {"name": "r²SCAN without spin–orbit coupling or phonons, as the bare bands' conductivity masses, averaged over each edge's carriers at 300 K", "program": "The DFT code and BoltzTraP2 26.3.1"}, "notes": ["A carrier's mass is the harmonic mean over directions.", "The distance to the next band is the least at one k-point, among the states within 0.1 eV of the edge.", "Spin–orbit coupling on its heavy atoms can change the masses markedly.", "Values are capped at 50 mₑ. A heavier mass is only rough, and the interpolation's noise can make it far too light.", "r²SCAN puts ytterbium's filled 4f states too high, so the holes here may be theirs where a real crystal's aren't.", "Coordinates of k are in the reciprocal axes of the conventional cell.", "The remaining notes are on the crystal's structure and ground state.", "r²SCAN binds trivalent Yb too weakly, by about 0.6 eV for each Yb atom beyond its usual error, and divalent YbCl₂ by 0.4, in our tests against measurement.", "r²SCAN puts ytterbium's filled 4f states too high, so the real gap may be much wider than r²SCAN's.", "The ground state's two gaps alone don't show whether spin–orbit coupling has inverted the bands.", "With spin–orbit coupling a gap in r²SCAN is usually too narrow, unless the bands are inverted, so it needn't be nearer the real one than the gap without."], "caution": "Some of these results are doubtful; see the notes after them.", "structure": {"cell": {"a": 11.749, "b": 3.643, "c": 5.14}, "sites": [["Yb", "4c", 0.1314, 0.25, 0.0897], ["C", "4c", 0.3786, 0.25, 0.0933], ["N", "4c", 0.3234, 0.25, 0.8881], ["N", "4c", 0.4314, 0.25, 0.3004]], "relaxed_in": "r²SCAN", "starting_structure": "a guess, made by putting other elements into another crystal's structure, and relaxing or resizing it with learned potentials"}, "values": {"electron_mass_mₑ": 0.66, "electron_masses_by_direction_mₑ": {"along c": 0.54, "along b": 0.57, "along a": 1.1}, "electron_density_of_states_mass_mₑ": 0.96, "effective_density_of_conduction_states_at_300_K_per_cm3": 2.4e+19, "conduction_bottom_at": "Γ", "distance_to_the_next_conduction_band_eV": 0.0, "hole_mass_mₑ": 14, "hole_masses_by_direction_mₑ": {"along c": 8.4, "along b": 13, "along a": "over 50"}, "hole_density_of_states_mass_mₑ": 18, "effective_density_of_valence_states_at_300_K_per_cm3": 1.9e+21, "valence_top_at": "zone-boundary point k = (0, 0, 0.5)", "distance_to_the_next_valence_band_eV": 0.0}, "ground_state": {"method": "r²SCAN", "program": "dft", "energy_above_hull_meV_per_atom": 9, "magnetic_order": "none"}, "notes_on_the_results": {"notes": ["Holes, whose edge lies at the zone-boundary point k = (0, 0, 0.5): 8.44 mₑ along c, 12.8 along b and 53 along a, with a harmonic mean of 13.9. Their density-of-states mass, with all bands and valleys, is 17.9 mₑ. Two bands meet at the edge, to within 5 meV.", "The gap of these bands, 0.63 eV, is well under HSE06's, 2.43, so their edges may be other states than the real ones, or have other shapes.", "The remaining notes are on the crystal's structure and ground state.", "The crystal lies 9 meV per atom above another structure of this formula, one built by analogy with a form of CaCN₂, in space group R-3m."], "on_the_method": {"known_error": "We have no test on bands as narrow as its holes', whose masses depend strongly on the functional, and whose real carriers often hop as small polarons."}}, "run_times": {"this_property": ["r²SCAN single point with band energies, 6 runs (16 atoms, 96 k-points): from 5 s (bands at 56 k-points) to 31 s (bands at 320 k-points) on 16 vCPUs, summing to 91 s.", "r²SCAN single point with band energies (16 atoms, 96 k-points, bands at 1 k-point): 18 s on 4 vCPUs (Intel Xeon).", "BoltzTraP2, band interpolation and Boltzmann transport (16 atoms, 32 bands, 524 irreducible k-points): 38 s on 4 vCPUs (AMD EPYC).", "Together these used 28 vCPU-minutes."]}}